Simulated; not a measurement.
{"formula": "CsPdH2", "space_group": "Cmcm", "property": "plasma frequency and Fermi velocity", "method": {"name": "r²SCAN", "program": "The DFT code and BoltzTraP2 26.3.1", "known_error": "In our tests on 28 metals, its plasma frequencies missed the measured ones by 13% in the median and were mostly too high, most of all in the magnets Fe and FeSn, at 1.7 and 2.6 times the measured."}, "notes": ["BoltzTraP2 interpolated the bands from 10268 irreducible k-points. The sums over the Fermi surface are at 300 K, without spin–orbit coupling. The plasma frequency is Drude's, unscreened. All electrons are taken to have one mean free path λ, which isn't calculated. Correlations that make electrons heavier are left out."], "caution": "Some of these results are doubtful; see the notes after them.", "values": {"plasma_frequency_eV": 2.62, "rms_fermi_velocity_1e5_m_per_s": 6.94, "resistivity_times_mean_free_path_1e-16_ohm_m2": 55.3, "lowest_plasma_frequency_eV": 0.54, "highest_plasma_frequency_eV": 4.43, "resistivity_times_mean_free_path_along_best_axis_1e-16_ohm_m2": 20.5, "resistivity_times_mean_free_path_along_worst_axis_1e-16_ohm_m2": 524}, "structure": {"cell": {"a": 5.743, "b": 11.393, "c": 5.45}, "sites": [["Cs", "4c", 0, 0.1521, 0.25], ["Pd", "4c", 0, 0.4937, 0.25], ["H", "8f", 0, 0.4014, 0.5044]], "relaxed_in": "r²SCAN", "starting_structure": "a calculated one from the Alexandria database"}, "ground_state": {"method": "r²SCAN", "program": "dft", "energy_above_hull_meV_per_atom": 0, "magnetic_order": "none"}, "notes_on_the_results": {"notes": ["The plasma frequency is 4.43 eV along c, 0.79 along a and 0.54 along b, with a root mean square of 2.62. On their own k-mesh, these sums have 0.12 states per eV and atom at the Fermi level.", "The resistivity times λ is 20.5 × 10⁻¹⁶ Ω m² along c, 288 along a and 524 along b, with a harmonic mean of 55.3.", "Its free electrons move almost only along one direction. Such a metal often opens a gap by a Peierls distortion, which needs a larger cell or less symmetry than the relaxation allows."]}, "run_times": {"this_property": ["r²SCAN single point with band energies (8 atoms, 256 k-points, bands at 81 k-points): 24 s on 4 vCPUs (Intel Xeon).", "r²SCAN single point with band energies, 14 runs (8 atoms, 256 k-points): from 9 s (bands at 320 k-points) to 39 s (bands at 2,567 k-points) on 16 vCPUs (Intel Xeon), summing to 4.7 min.", "BoltzTraP2, band interpolation and Boltzmann transport, 4 runs (8 atoms, 2 bands): from 3 s (81 irreducible k-points) to 8 s (1,269 irreducible k-points) on 4 vCPUs (AMD EPYC), summing to 18 s.", "BoltzTraP2, band interpolation and Boltzmann transport, 2 runs (8 atoms, 2 bands): 38 s (3,684 irreducible k-points) and 6.0 min (10,268 irreducible k-points) on 32 vCPUs (AMD EPYC).", "Together these used 4.8 vCPU-hours."]}}